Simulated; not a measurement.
{"series": "Rh(hfac)(CO)2* + O* → Rh(CF3C(O)CC(CF3)O)(CO)2* + OH* (hfac is hexafluoroacetylacetonate, C5HO2F6) on Rh(211)", "what_changes": "the layer that covers the face", "about": "These values are gathered from the members' own records, and the series may have further members that aren't given here. A pair of members is compared in the methods that have both. The methods disagree on it if two put it in opposite orders, each by more than any stated margin, and it's otherwise too close to tell if one is within that margin. Signs are counted likewise. A percentage is null where the mean size is within the margin. Agreement between methods doesn't show that they're right.", "quantities": [{"quantity": "the top above the reactants, in eV", "methods_and_checks": ["Plane-wave PAW DFT. rev-vdW-DF2 made the structures and vibrations, from starts that learned potentials proposed, and r²SCAN+rVV10, optB88-vdW and RPBE are single points on those structures. optB88-vdW is close kin to rev-vdW-DF2, so their agreement shows little. RPBE has no dispersion, so it binds large fragments too weakly, to the slab and to each other. A star marks what is adsorbed. Energies are electronic, with no zero-point energy unless they say so. PET-MAD ran with D3 dispersion. A covered cell keeps its whole layer, and no barrier to getting through that is counted. Against 15 barriers of small molecules on Ru, Rh, Ir and NiAl, derived from measurements (three are those of functionals that match molecular beams, one of them RPBE), the mean absolute error was 0.41 eV (46% of the mean size) in rev-vdW-DF2, 0.50 (55%) in r²SCAN+rVV10, 0.35 (39%) in optB88-vdW and 0.16 (18%) in RPBE. On average rev-vdW-DF2 put the 7 from the gas 0.56 eV (77%) too low, the 5 splittings on the surface 0.29 eV (31%) too low and the 3 recombinations 0.28 eV (22%) too high. In rev-vdW-DF2, 29 differences between them of over 0.2 eV (0.87 on average) were 58% off, and 86% had the right sign. So rev-vdW-DF2 missed our pass mark (0.2 eV and 25%, with differences under 50% off and 85% right in sign). RPBE met it. Trends between faces are barely tested. No measured case had a halogen, a precursor or a large ligand, or was on Mo or a silicide. That check is of clean faces. Among spectators only two values were checked, water's binding among O on Ru and CO's barrier to burning among O on Rh (with 0.44 of a layer, against the measured 0.5), and the mean absolute error was 0.18 eV (20% of the mean size) in rev-vdW-DF2, 0.33 (37%) in r²SCAN+rVV10, 0.18 (21%) in optB88-vdW and 0.27 (30%) in RPBE. These are too few for a pass."], "members": [{"member": "none", "rev-vdW-DF2": 2.14, "r²SCAN+rVV10": 2.07, "optB88-vdW": 2.3, "RPBE": 2.82}, {"member": "O*, 10 in the cell, or 5.6 a nm²", "note": "Its own record lists doubts. ", "rev-vdW-DF2": 2.03, "r²SCAN+rVV10": 1.93, "optB88-vdW": 2.15, "RPBE": 2.82}], "agreement": {"margin": 0.05, "all methods but RPBE": {"on_each_member's_sign": {"agree": 2, "disagree": 0}, "on_each_pair's_order": {"agree": 1, "disagree": 0}}, "all methods": {"on_each_member's_sign": {"agree": 2, "disagree": 0}, "on_each_pair's_order": {"agree": 0, "disagree": 0, "too_close_to_tell": 1}}, "r²SCAN+rVV10 against rev-vdW-DF2": {"on_each_member's_sign": {"agree": 2, "disagree": 0}, "on_each_pair's_order": {"agree": 1, "disagree": 0}, "mean_difference": -0.085, "mean_absolute_difference_as_percent_of_the_mean_size": 4.1, "mean_absolute_difference_in_changes_between_members_as_percent_of_their_mean_size": 27.3}, "optB88-vdW against rev-vdW-DF2": {"on_each_member's_sign": {"agree": 2, "disagree": 0}, "on_each_pair's_order": {"agree": 1, "disagree": 0}, "mean_difference": 0.14, "mean_absolute_difference_as_percent_of_the_mean_size": 6.7, "mean_absolute_difference_in_changes_between_members_as_percent_of_their_mean_size": 36.4}, "RPBE against rev-vdW-DF2": {"on_each_member's_sign": {"agree": 2, "disagree": 0}, "on_each_pair's_order": {"agree": 0, "disagree": 0, "too_close_to_tell": 1}, "mean_difference": 0.735, "mean_absolute_difference_as_percent_of_the_mean_size": 35.3, "mean_absolute_difference_in_changes_between_members_as_percent_of_their_mean_size": 100.0}}}]}